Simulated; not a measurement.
{"formula": "ThMn2Si2", "space_group": "I4/mmm", "property": "magnetocrystalline anisotropy and orbital moments", "method": {"name": "r²SCAN with spin–orbit coupling, in the projected form, by second variation, summed by tetrahedra", "program": "dft", "known_error": "On 20 ferromagnetic metals in our tests, given their measured structures and orders, it had the measured easy direction for 16 and the anisotropy constant within a factor of two for 10, but another order can reverse its sign. r²SCAN has no unique form for spins that can tilt. On 60 random magnets with small cells, in the DFT code but with smearing, older PAW data and coarser k-meshes, the spin–orbit part in its multicollinear form, which we trust less, differed from the projected form's by a median of 21%, and had the other sign for 6. In the projected form, second variation came within 10% of self-consistent runs for 56 of the 58 of those that had both."}, "notes": ["These values belong to the calculated collinear order, which may well not be the real one, and another order would have others.", "In the calculated order, spins are opposed in all of the Mn–Mn pairs at 2.87 Å and in none at 4.06 Å. The real crystal's pattern can be another.", "With so heavy an element, second variation can be a third off a self-consistent result.", "The anisotropy is for 0 K, and includes the dipolar energy. We haven't tested the orbital moments against measurements.", "The remaining notes are on the crystal's structure and ground state.", "r²SCAN can give a metal moments that are too large, or that the real one lacks, and can choose the wrong order.", "r²SCAN's large moments on Mn made several metals' volumes over 5% too large in our tests."], "caution": "The crystal's structure or ground state is in some doubt; see the notes after the results.", "structure": {"cell": {"a": 4.065, "c": 10.685}, "sites": [["Th", "2a", 0, 0, 0], ["Mn", "4d", 0, 0.5, 0.25], ["Si", "4e", 0, 0, 0.3836]], "relaxed_in": "r²SCAN", "starting_structure": "a measured one from the Crystallography Open Database"}, "values": {"anisotropy_constant_MJ_per_m3": 1.8, "anisotropy_energy_meV_per_magnetic_atom": 0.49, "easy_axis": "c", "direction_is_clear_of_the_k_point_error": true, "orbital_moments_μB": {"spins along c": {"Mn": 0.003}, "spins along a": {"Mn": 0.011}}}, "ground_state": {"method": "r²SCAN", "program": "dft", "energy_above_hull_meV_per_atom": 0, "magnetic_order": "antiferromagnetic"}, "notes_on_the_results": {"notes": ["Spin–orbit coupling is added to the collinear state by second variation. In r²SCAN the spin moments within atomic spheres are Mn ±3.36 μB.", "The easy axis is c. Spins at right angles to it, along a, cost 0.49 meV per magnetic atom more, so K = 1.80 MJ/m³, to within about 0.05 from the k-points and how they are summed.", "In meV per magnetic atom, the energy along a less that along c is made of +0.41 from spin–orbit coupling in second variation with smearing, +0.03 from removing the smearing and +0.05 from the dipolar fields between the atoms (without a sample's shape). Half the change in each element's spin–orbit energy is Th +0.18, Mn +0.13, Si +0.01. That splits what two elements cause together equally between them, and would add up to the first part if second order were exact.", "Orbital moments are means over a site's atoms, projected on orthogonalised (Löwdin) atomic orbitals, in second variation, and positive where parallel to the atom's spin.", "The dipolar part is summed over the spin density of the run without spin–orbit coupling. It leaves out each atom's field on itself, taking an atom to be all the points that lie nearest to it.", "In its projected form, r²SCAN sees the spin density only along the direction that is being tested, so a tilt of the spins away from that direction has no exchange field.", "The finest k-mesh has 2,592 points. The directions' energies are summed on it by tetrahedra, which have no smearing but converge more slowly with the k-mesh. The density, the spin and orbital moments and the elements' shares have a Gaussian smearing of 0.1 eV. The PAW data and the cutoff, of 528 eV, are the defaults of the DFT code.", "The remaining notes are on the crystal's structure and ground state.", "Its volume ends 6% larger than in the measured structure from which it began, which is beyond the usual error."]}, "run_times": {"this_property": ["r²SCAN single point (10 atoms, 324 k-points, spin-polarised): 18 s on 4 vCPUs (Intel Xeon).", "NumPy and SciPy, dipolar sum over the spin density: 4 s on 4 vCPUs (Intel Xeon).", "r²SCAN single point with force-theorem magnetic anisotropy, continued from the converged state (10 atoms, 324 k-points, 2,592-point k-mesh for the non-self-consistent bands, spin-polarised): 3.0 min on 4 vCPUs (Intel Xeon).", "Together these used 13 vCPU-minutes."]}}